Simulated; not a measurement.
{"material": "VPt₂ on Ge(001)", "family": "metallic compounds on silicon and germanium", "design": {"semiconductor": "Ge", "face": "(001)", "contact": "VPt2"}, "name": "VPt₂ on Ge(001)", "semiconductor": "Ge", "semiconductor_face": "(001)", "contact": "VPt2", "contact_structure": "relaxed from COD 1538092", "contact_space_group": "Immm", "spin": "none, so any magnetic order is left out", "terminating_element": null, "segregated_element": null, "method": "Periodic cells of alternating semiconductor and contact, each with two interfaces and its own orientation of the contact, which takes the strain. The learned potential PET-MAD chose each cell's endings and arrangement. Our DFT code then relaxed all but the semiconductor's middle in r²SCAN (PAW, 480 eV). A barrier joins r²SCAN's Fermi level to the bulk's HSE06 band edges through the electrostatic potential in that middle, with spin–orbit coupling in the valence edge. It and the interface energy are means of the cell's two interfaces. The interface energy is against the bulk semiconductor and the strained contact, whose strain energy is the learned potential's, at the chemical potentials given, which are in the middle of any range that is left free, and against the pure element for any added atoms. That with no reservoir has each cell at the potentials that favour it least, of those that the two crystals allow. A relaxation has settled once its forces are under 0.12 eV/Å and the next step promises under 0.03 eV, or once they are under 0.35 eV/Å and two steps have gained under 0.03 eV.", "check_against_measurements": {"summary": "This method failed its comparison with measurements on such contacts. Against published barriers of 12 compound contacts on Si and Ge, half of them sputtered nitrides and most with one reading, it was 0.30 eV off (root mean square). The difference between two contacts was 0.36 eV off, which is worse than the 0.26 eV of predicting none, and had the right sign in only 7 of 18 pairs that differ by 0.2 eV or more. Three of the nitrides, including the worst miss, had an amorphous layer at the interface, which the calculation lacks, but it fails without them too. SiGe and interface energies are unchecked. So these values are this method's, and aren't known to be a real contact's.", "properties": {}}, "known_limit": "In the comparison with measurements, six of the seven contacts on Ge whose electron barriers were calculated under 0.35 eV measure 0.49 to 0.60 eV. So a low calculated electron barrier on Ge, or a high one for holes, is probably not a real contact's.", "notes": ["every interface is clean and at 0 K; the search lets the outer 3 to 4 Å of each crystal mix, which for a reactive metal can take up most or all of the contact, as that may be only 11 Å thick", "the search is short and can miss the lowest arrangement, and the barriers have no image lowering or band bending", "the k-mesh is shifted to leave out the zone's centre, so states at a band's very edge aren't sampled; a negative barrier means that the Fermi level lies in the band, and its size is rough", "VASP supplied the band edges' small steps from the k-mesh to the true extrema, and the spin–orbit shift"], "caution": "Some of these results are doubtful; see the notes after them.", "electron_barrier_eV": 0.74, "hole_barrier_eV": -0.08, "hse06_band_gap_eV": 0.65, "interface_energy_J_per_m2": 0.41, "interface_energy_with_no_reservoir_J_per_m2": 1.03, "values_are": "means over the cells", "cells_without_a_result": 0, "barrier_standard_error_eV": 0.08, "barrier_standard_error_is": "from the 0.14 eV by which such a contact's cells usually scatter", "chemical_potentials_against_the_elements_eV": {"Ge": 0.0, "V": -0.9, "Pt": -0.45}, "cells": [{"contact_face": "(001)", "contact_strains_percent": [5.8, -1.7], "area_angstrom2": 64.4, "formula": "Ge65Pt48V18", "electron_barrier_eV": 0.74, "hole_barrier_eV": -0.09, "interface_energy_J_per_m2": 0.24, "rough_electron_barriers_at_the_semiconductors_upper_and_lower_faces_from_the_field_in_its_middle_eV": [0.64, 0.84], "k_mesh": [4, 4, 1], "largest_force_eV_per_angstrom": 0.094, "relaxation_settled": true, "thickest_mixed_layer_angstrom": 2.7, "contact_atoms": 66, "contact_atoms_over_3.6_angstrom_from_the_semiconductors": 33, "structure_from_the_learned_potential": {"lattice_angstrom": [[8.027, 0.0, 0.0], [0.0, 8.027, 0.0], [2.292, 0.518, 37.99]], "species": ["V", "V", "V", "V", "V", "V", "Pt", "Pt", "Pt", "Pt", "Pt", "Ge", "Pt", "Ge", "Pt", "Ge", "Pt", "Ge", "Pt", "Ge", "Ge", "Pt", "Pt", "Ge", "Ge", "Ge", "Ge", "Ge", "Ge", "Ge", "Ge", "Ge", "Ge", "Ge", "Ge", "Ge", "Ge", "Ge", "Ge", "Ge", "Ge", "Ge", "Ge", "Ge", "Ge", "Ge", "Ge", "Ge", "Ge", "Ge", "Ge", "Ge", "Ge", "Ge", "Ge", "Ge", "Ge", "Ge", "Ge", "Ge", "Ge", "Ge", "Ge", "Ge", "Ge", "Ge", "Ge", "Ge", "Ge", "Ge", "Ge", "Ge", "Ge", "Ge", "Ge", "Ge", "Pt", "Pt", "Pt", "Pt", "Ge", "Ge", "Pt", "Ge", "Ge", "Ge", "Ge", "Pt", "Pt", "Pt", "Pt", "Pt", "Pt", "Pt", "Pt", "V", "V", "V", "V", "V", "V", "Pt", "Pt", "Pt", "Pt", "Pt", "Pt", "Pt", "Pt", "Pt", "Pt", "Pt", "Pt", "V", "V", "V", "V", "V", "V", "Pt", "Pt", "Pt", "Pt", "Pt", "Pt", "Pt", "Pt", "Pt", "Pt", "Pt", "Pt"], "cartesian_positions_angstrom": [[6.663, 4.42, -14.765], [6.669, 7.163, -14.788], [6.67, 1.67, -14.761], [2.898, 4.416, -14.724], [2.831, 1.663, -14.622], [2.858, 7.05, -14.67], [4.96, 3.077, -13.223], [4.917, 5.749, -13.205], [4.849, 0.388, -13.213], [7.95, 5.819, -12.992], [7.763, 3.025, -12.879], [7.74, 0.407, -12.743], [2.323, 3.066, -12.553], [2.391, 5.62, -12.525], [2.172, 0.254, -12.378], [4.245, 1.894, -11.088], [6.083, 4.135, -10.85], [4.488, 6.122, -10.724], [6.074, 0.074, -10.694], [7.66, 6.095, -10.543], [7.562, 2.126, -10.454], [2.062, 6.099, -10.109], [1.94, 1.965, -10.042], [2.001, 4.038, -8.708], [1.999, 0.013, -8.584], [6.022, 4.692, -8.437], [6.04, 7.366, -8.336], [3.975, 4.054, -7.17], [0.039, 4.068, -7.148], [3.987, 7.997, -7.104], [0.039, 7.99, -7.07], [3.979, 6.008, -5.668], [4.031, 2.025, -5.735], [0.034, 6.009, -5.646], [-0.015, 2.03, -5.727], [6.02, 2.007, -4.257], [6.02, 6.02, -4.257], [2.007, 2.007, -4.257], [2.007, 6.02, -4.257], [6.02, 4.013, -2.838], [6.02, 8.027, -2.838], [2.007, 4.013, -2.838], [2.007, 8.027, -2.838], [0.0, 0.0, -1.419], [0.0, 4.013, -1.419], [4.013, 0.0, -1.419], [4.013, 4.013, -1.419], [0.0, 2.007, 0.0], [0.0, 6.02, 0.0], [4.013, 2.007, 0.0], [4.013, 6.02, 0.0], [2.007, 6.02, 1.419], [2.007, 2.007, 1.419], [6.02, 6.02, 1.419], [6.02, 2.007, 1.419], [2.007, 8.027, 2.838], [2.007, 4.013, 2.838], [6.02, 8.027, 2.838], [6.02, 4.013, 2.838], [4.013, 4.013, 4.257], [4.013, 0.0, 4.257], [8.027, 4.013, 4.257], [8.027, 0.0, 4.257], [4.033, 6.013, 5.645], [4.113, 2.014, 5.64], [7.945, 6.032, 5.753], [7.977, 1.99, 5.737], [2.085, 1.973, 6.98], [2.024, 6.045, 7.033], [5.905, 6.085, 7.255], [5.98, 1.916, 7.303], [2.52, 8.036, 8.373], [2.444, 4.009, 8.348], [5.666, 4.01, 8.609], [5.076, -0.03, 8.73], [0.39, 2.518, 9.439], [1.235, 4.797, 10.414], [3.897, 3.995, 10.336], [1.275, 0.278, 10.456], [6.71, 3.923, 10.816], [7.268, 6.448, 11.108], [3.068, 6.487, 11.168], [5.201, -0.091, 11.219], [3.299, 1.659, 11.284], [7.106, 1.481, 11.528], [1.026, 4.01, 12.706], [4.977, 4.35, 12.574], [1.073, 6.577, 12.869], [1.193, 1.398, 13.029], [6.49, 6.199, 13.615], [3.098, 3.466, 13.873], [3.623, 6.202, 13.675], [3.764, 0.856, 13.665], [6.952, 3.51, 13.825], [6.631, 0.833, 13.852], [1.035, 5.016, 15.19], [1.005, 7.671, 15.203], [5.058, 2.247, 15.386], [5.039, 4.772, 15.374], [1.004, 2.338, 15.365], [5.067, 7.521, 15.427], [7.073, 0.897, 16.54], [3.009, 0.897, 16.43], [7.081, 3.589, 16.534], [3.001, 3.58, 16.566], [7.083, 6.258, 16.438], [3.006, 6.263, 16.439], [5.037, 2.25, 17.977], [1.034, 2.229, 17.993], [5.044, 4.937, 17.966], [1.028, 4.922, 17.963], [5.033, 7.601, 17.977], [1.043, 7.586, 17.951], [3.035, 3.585, 19.319], [7.052, 3.586, 19.304], [3.033, 6.258, 19.294], [7.059, 6.258, 19.277], [3.038, 0.904, 19.302], [7.045, 0.906, 19.3], [4.977, 2.252, 20.661], [1.076, 2.241, 20.659], [4.978, 4.92, 20.651], [1.092, 4.915, 20.65], [4.984, 7.591, 20.653], [1.082, 7.593, 20.63], [3.056, 3.583, 22.324], [7.032, 3.578, 22.022], [3.058, 6.258, 22.273], [7.057, 6.262, 22.004], [3.07, 0.911, 22.213], [7.001, 0.906, 22.019]]}, "structure_relaxed_in_r2scan": {"lattice_angstrom": [[8.027, 0.0, 0.0], [0.0, 8.027, 0.0], [2.284, 0.517, 37.929]], "species": ["V", "V", "V", "V", "V", "V", "Pt", "Pt", "Pt", "Pt", "Pt", "Ge", "Pt", "Ge", "Pt", "Ge", "Pt", "Ge", "Pt", "Ge", "Ge", "Pt", "Pt", "Ge", "Ge", "Ge", "Ge", "Ge", "Ge", "Ge", "Ge", "Ge", "Ge", "Ge", "Ge", "Ge", "Ge", "Ge", "Ge", "Ge", "Ge", "Ge", "Ge", "Ge", "Ge", "Ge", "Ge", "Ge", "Ge", "Ge", "Ge", "Ge", "Ge", "Ge", "Ge", "Ge", "Ge", "Ge", "Ge", "Ge", "Ge", "Ge", "Ge", "Ge", "Ge", "Ge", "Ge", "Ge", "Ge", "Ge", "Ge", "Ge", "Ge", "Ge", "Ge", "Ge", "Pt", "Pt", "Pt", "Pt", "Ge", "Ge", "Pt", "Ge", "Ge", "Ge", "Ge", "Pt", "Pt", "Pt", "Pt", "Pt", "Pt", "Pt", "Pt", "V", "V", "V", "V", "V", "V", "Pt", "Pt", "Pt", "Pt", "Pt", "Pt", "Pt", "Pt", "Pt", "Pt", "Pt", "Pt", "V", "V", "V", "V", "V", "V", "Pt", "Pt", "Pt", "Pt", "Pt", "Pt", "Pt", "Pt", "Pt", "Pt", "Pt", "Pt"], "cartesian_positions_angstrom": [[6.684, 4.451, -14.745], [6.675, 7.177, -14.735], [6.646, 1.683, -14.733], [2.903, 4.38, -14.69], [2.82, 1.664, -14.601], [2.841, 7.065, -14.613], [4.979, 3.09, -13.24], [4.952, 5.754, -13.194], [4.825, 0.398, -13.19], [8.048, 5.87, -12.978], [7.78, 3.067, -12.871], [7.717, 0.46, -12.7], [2.323, 3.016, -12.522], [2.461, 5.56, -12.476], [2.14, 0.22, -12.399], [4.242, 1.938, -11.128], [6.086, 4.171, -10.894], [4.498, 6.146, -10.707], [6.077, 0.069, -10.668], [7.645, 6.089, -10.535], [7.554, 2.141, -10.456], [2.05, 6.103, -10.098], [1.943, 1.958, -9.995], [1.992, 4.059, -8.724], [1.976, -0.01, -8.582], [6.037, 4.692, -8.444], [6.04, 7.317, -8.32], [3.982, 4.036, -7.192], [0.037, 4.049, -7.152], [3.978, 7.997, -7.113], [0.033, 7.987, -7.059], [3.974, 5.997, -5.678], [4.026, 2.021, -5.728], [0.037, 5.996, -5.646], [-0.012, 2.025, -5.715], [6.02, 2.007, -4.257], [6.02, 6.02, -4.257], [2.007, 2.007, -4.257], [2.007, 6.02, -4.257], [6.02, 4.013, -2.838], [6.02, 8.027, -2.838], [2.007, 4.013, -2.838], [2.007, 8.027, -2.838], [0.0, 0.0, -1.419], [0.0, 4.013, -1.419], [4.013, 0.0, -1.419], [4.013, 4.013, -1.419], [0.0, 2.007, 0.0], [0.0, 6.02, 0.0], [4.013, 2.007, 0.0], [4.013, 6.02, 0.0], [2.007, 6.02, 1.419], [2.007, 2.007, 1.419], [6.02, 6.02, 1.419], [6.02, 2.007, 1.419], [2.007, 8.027, 2.838], [2.007, 4.013, 2.838], [6.02, 8.027, 2.838], [6.02, 4.013, 2.838], [4.013, 4.013, 4.257], [4.013, 0.0, 4.257], [8.027, 4.013, 4.257], [8.027, 0.0, 4.257], [4.023, 6.009, 5.66], [4.113, 2.011, 5.625], [7.938, 6.034, 5.748], [7.983, 1.994, 5.74], [2.102, 1.968, 6.97], [1.999, 6.064, 7.062], [5.909, 6.097, 7.258], [5.964, 1.919, 7.284], [2.585, 8.048, 8.394], [2.474, 3.998, 8.335], [5.66, 4.012, 8.579], [5.122, -0.022, 8.738], [0.471, 2.517, 9.591], [1.237, 4.822, 10.421], [3.925, 4.057, 10.29], [1.328, 0.31, 10.479], [6.701, 3.927, 10.813], [7.219, 6.386, 11.096], [3.075, 6.473, 11.168], [5.241, -0.094, 11.235], [3.344, 1.723, 11.272], [7.083, 1.534, 11.584], [1.025, 4.042, 12.717], [4.914, 4.356, 12.577], [1.031, 6.603, 12.866], [1.271, 1.375, 13.049], [6.432, 6.221, 13.568], [3.052, 3.423, 13.918], [3.565, 6.192, 13.692], [3.86, 0.834, 13.62], [6.94, 3.544, 13.838], [6.721, 0.832, 13.887], [1.04, 5.032, 15.204], [0.979, 7.644, 15.201], [5.068, 2.246, 15.354], [5.023, 4.776, 15.372], [0.952, 2.308, 15.351], [5.073, 7.493, 15.416], [7.063, 0.886, 16.564], [2.99, 0.887, 16.378], [7.061, 3.589, 16.533], [3.001, 3.57, 16.584], [7.09, 6.245, 16.417], [2.987, 6.258, 16.448], [5.028, 2.249, 17.957], [1.028, 2.231, 17.979], [5.039, 4.942, 17.947], [1.015, 4.925, 17.953], [5.018, 7.602, 17.957], [1.034, 7.586, 17.949], [3.027, 3.583, 19.289], [7.045, 3.583, 19.28], [3.026, 6.262, 19.29], [7.048, 6.254, 19.26], [3.026, 0.902, 19.277], [7.038, 0.906, 19.29], [4.967, 2.252, 20.64], [1.077, 2.245, 20.644], [4.974, 4.916, 20.626], [1.09, 4.914, 20.629], [4.979, 7.6, 20.628], [1.076, 7.592, 20.625], [3.053, 3.582, 22.302], [7.03, 3.582, 21.974], [3.065, 6.267, 22.214], [7.036, 6.266, 21.987], [3.058, 0.914, 22.165], [6.984, 0.902, 22.002]]}}, {"contact_face": "(001)", "contact_strains_percent": [4.5, -0.5], "area_angstrom2": 96.6, "formula": "Ge104Pt68V27", "electron_barrier_eV": 0.69, "hole_barrier_eV": -0.04, "interface_energy_J_per_m2": 0.47, "depth_of_the_deepest_atom_whose_bonding_differs_from_the_bulks_angstrom": 4.3, "k_mesh": [4, 2, 1], "largest_force_eV_per_angstrom": 0.116, "relaxation_settled": true, "thickest_mixed_layer_angstrom": 3.2, "contact_atoms": 95, "contact_atoms_over_3.6_angstrom_from_the_semiconductors": 49, "structure_from_the_learned_potential": {"lattice_angstrom": [[8.027, 0.0, 0.0], [0.0, 12.04, 0.0], [3.321, -4.95, 38.868]], "species": ["V", "V", "V", "V", "V", "V", "V", "V", "V", "Pt", "Pt", "Pt", "Pt", "Pt", "Pt", "Pt", "Pt", "Pt", "Pt", "Ge", "Ge", "Pt", "Ge", "Ge", "Pt", "Ge", "Ge", "Pt", "Pt", "Pt", "Ge", "Pt", "Ge", "Pt", "Ge", "Ge", "Ge", "Ge", "Ge", "Ge", "Ge", "Ge", "Ge", "Ge", "Ge", "Ge", "Ge", "Ge", "Ge", "Ge", "Ge", "Ge", "Ge", "Ge", "Ge", "Ge", "Ge", "Ge", "Ge", "Ge", "Ge", "Ge", "Ge", "Ge", "Ge", "Ge", "Ge", "Ge", "Ge", "Ge", "Ge", "Ge", "Ge", "Ge", "Ge", "Ge", "Ge", "Ge", "Ge", "Ge", "Ge", "Ge", "Ge", "Ge", "Ge", "Ge", "Ge", "Ge", "Ge", "Ge", "Ge", "Ge", "Ge", "Ge", "Ge", "Ge", "Ge", "Ge", "Ge", "Ge", "Ge", "Ge", "Ge", "Ge", "Ge", "Ge", "Ge", "Ge", "Ge", "Ge", "Ge", "Ge", "Ge", "Ge", "Ge", "Ge", "Ge", "Pt", "Ge", "Ge", "Ge", "Ge", "Ge", "Ge", "Ge", "Pt", "Pt", "Ge", "Pt", "Pt", "Pt", "Ge", "Ge", "Ge", "Ge", "Ge", "Pt", "Pt", "Pt", "Pt", "Pt", "Pt", "Pt", "Pt", "Pt", "V", "V", "V", "V", "V", "V", "V", "V", "V", "Pt", "Pt", "Pt", "Pt", "Pt", "Pt", "Pt", "Pt", "Pt", "Pt", "Pt", "Pt", "Pt", "Pt", "Pt", "Pt", "Pt", "Pt", "V", "V", "V", "V", "V", "V", "V", "V", "V", "Pt", "Pt", "Pt", "Pt", "Pt", "Pt", "Pt", "Pt", "Pt", "Pt", "Pt", "Pt", "Pt", "Pt", "Pt", "Pt", "Pt", "Pt"], "cartesian_positions_angstrom": [[1.138, 10.155, -17.175], [3.879, 2.015, -17.12], [0.298, 0.952, -17.038], [2.062, 7.307, -17.057], [2.943, 4.896, -16.966], [5.666, 8.841, -16.916], [7.403, 3.479, -17.035], [4.767, 11.327, -16.937], [6.522, 6.156, -16.894], [7.239, 10.952, -15.747], [0.732, 5.523, -15.584], [8.028, 8.205, -15.588], [6.011, 1.388, -15.604], [4.343, 6.775, -15.496], [2.295, 0.034, -15.556], [1.849, 2.937, -15.483], [2.72, 9.198, -15.405], [4.897, 3.988, -15.437], [5.115, 9.823, -14.545], [7.593, 2.958, -14.515], [3.802, 1.798, -14.454], [6.745, 5.086, -13.684], [6.21, 7.597, -13.681], [1.474, 7.291, -13.69], [2.734, 5.056, -13.736], [1.872, 10.69, -13.533], [6.175, 11.838, -13.475], [0.321, 0.843, -13.57], [7.657, 9.802, -13.289], [3.784, 8.005, -12.998], [4.708, 4.067, -12.706], [3.852, 11.99, -12.772], [0.747, 4.516, -12.335], [7.905, 6.814, -11.689], [3.825, 6.189, -11.413], [4.283, 1.93, -11.387], [0.326, 2.123, -11.49], [3.924, 9.886, -11.389], [7.95, 9.268, -10.984], [6.046, 6.157, -10.138], [1.768, 6.173, -10.05], [6.306, 2.027, -10.014], [2.229, 2.037, -9.973], [5.901, 9.955, -9.865], [1.992, 9.943, -9.856], [6.088, 4.099, -8.67], [1.999, 4.101, -8.619], [6.104, 12.045, -8.579], [2.057, -0.001, -8.565], [5.897, 7.978, -8.451], [1.981, 8.004, -8.405], [4.047, 4.056, -7.207], [8.037, 4.028, -7.148], [4.071, 0.018, -7.138], [0.052, 0.001, -7.111], [7.953, 8.015, -7.078], [3.963, 7.992, -6.998], [4.019, 2.044, -5.725], [4.016, 5.978, -5.656], [4.017, 10.056, -5.676], [0.001, 2.022, -5.697], [-0.004, 6.01, -5.676], [-0.001, 10.032, -5.678], [6.02, 10.033, -4.257], [6.02, 2.007, -4.257], [6.02, 6.02, -4.257], [2.007, 10.033, -4.257], [2.007, 2.007, -4.257], [2.007, 6.02, -4.257], [6.02, 12.04, -2.838], [6.02, 4.013, -2.838], [6.02, 8.027, -2.838], [2.007, 12.04, -2.838], [2.007, 4.013, -2.838], [2.007, 8.027, -2.838], [0.0, 8.027, -1.419], [0.0, 0.0, -1.419], [0.0, 4.013, -1.419], [4.013, 8.027, -1.419], [4.013, 0.0, -1.419], [4.013, 4.013, -1.419], [0.0, 10.033, 0.0], [0.0, 2.007, 0.0], [0.0, 6.02, 0.0], [4.013, 10.033, 0.0], [4.013, 2.007, 0.0], [4.013, 6.02, 0.0], [2.007, 6.02, 1.419], [2.007, 10.033, 1.419], [2.007, 2.007, 1.419], [6.02, 6.02, 1.419], [6.02, 10.033, 1.419], [6.02, 2.007, 1.419], [2.007, 8.027, 2.838], [2.007, 12.04, 2.838], [2.007, 4.013, 2.838], [6.02, 8.027, 2.838], [6.02, 12.04, 2.838], [6.02, 4.013, 2.838], [4.013, 4.013, 4.257], [4.013, 8.027, 4.257], [4.013, 0.0, 4.257], [8.027, 4.013, 4.257], [8.027, 8.027, 4.257], [8.027, 0.0, 4.257], [4.049, 6.025, 5.738], [3.85, 10.036, 5.658], [4.165, 2.018, 5.658], [7.904, 6.021, 5.733], [7.929, 10.013, 5.715], [8.154, 2.001, 5.596], [2.127, 2.018, 6.967], [5.829, 9.988, 7.056], [1.953, 5.967, 7.022], [6.234, 2.012, 7.062], [1.881, 9.942, 7.182], [6.766, 5.962, 7.977], [4.342, 6.077, 8.223], [6.022, 12.012, 8.362], [1.99, 12.086, 8.422], [2.188, 3.95, 8.477], [1.794, 7.891, 8.622], [5.381, 8.26, 8.754], [6.746, 3.652, 8.86], [4.02, 0.872, 9.61], [4.356, 3.512, 9.649], [7.598, 7.648, 9.706], [0.489, 0.905, 10.195], [0.718, 3.425, 10.354], [3.541, 8.057, 10.386], [6.337, 11.945, 10.787], [4.415, 5.696, 10.867], [0.285, 5.756, 11.007], [2.787, 10.288, 11.088], [7.168, 9.632, 11.066], [5.391, 2.264, 11.432], [3.764, 0.395, 12.17], [5.953, 7.206, 12.177], [1.174, 8.448, 12.184], [0.817, 11.352, 12.202], [6.586, 4.493, 12.279], [3.009, 3.176, 12.262], [2.362, 5.909, 12.266], [4.979, 9.835, 12.279], [7.681, 1.883, 12.408], [3.614, 7.872, 13.6], [6.269, 11.856, 13.64], [0.899, 3.92, 13.683], [0.015, 6.409, 13.746], [4.5, 5.263, 13.742], [1.82, 1.325, 13.794], [7.188, 9.285, 13.788], [2.716, 10.401, 13.831], [5.364, 2.465, 13.896], [2.267, 5.874, 14.967], [6.697, 4.5, 15.011], [3.162, 3.216, 14.982], [1.358, 8.501, 14.928], [5.841, 7.226, 14.924], [0.48, 11.231, 14.94], [4.95, 9.876, 14.982], [7.598, 1.839, 15.057], [4.032, 0.477, 14.933], [0.019, 6.523, 16.436], [4.497, 5.222, 16.442], [0.93, 3.866, 16.453], [7.191, 9.214, 16.45], [3.606, 7.878, 16.437], [6.265, 11.871, 16.468], [2.688, 10.531, 16.46], [5.347, 2.497, 16.509], [1.839, 1.184, 16.466], [5.829, 7.236, 17.765], [2.263, 5.877, 17.773], [6.721, 4.491, 17.795], [4.942, 9.893, 17.794], [1.377, 8.484, 17.78], [4.044, 0.466, 17.812], [0.476, 11.241, 17.801], [3.14, 3.211, 17.806], [7.618, 1.853, 17.81], [-0.006, 6.511, 19.109], [4.524, 5.183, 19.114], [0.897, 3.847, 19.128], [7.176, 9.221, 19.121], [3.631, 7.882, 19.126], [6.299, 11.908, 19.15], [2.689, 10.527, 19.132], [5.395, 2.514, 19.17], [1.802, 1.166, 19.152], [5.85, 7.183, 20.613], [2.236, 5.865, 20.499], [6.74, 4.501, 20.709], [4.972, 9.907, 20.628], [1.366, 8.519, 20.571], [4.015, 0.483, 20.593], [0.476, 11.212, 20.69], [3.124, 3.177, 20.596], [7.653, 1.867, 20.668]]}, "structure_relaxed_in_r2scan": {"lattice_angstrom": [[8.027, 0.0, 0.0], [0.0, 12.04, 0.0], [3.298, -4.956, 38.843]], "species": ["V", "V", "V", "V", "V", "V", "V", "V", "V", "Pt", "Pt", "Pt", "Pt", "Pt", "Pt", "Pt", "Pt", "Pt", "Pt", "Ge", "Ge", "Pt", "Ge", "Ge", "Pt", "Ge", "Ge", "Pt", "Pt", "Pt", "Ge", "Pt", "Ge", "Pt", "Ge", "Ge", "Ge", "Ge", "Ge", "Ge", "Ge", "Ge", "Ge", "Ge", "Ge", "Ge", "Ge", "Ge", "Ge", "Ge", "Ge", "Ge", "Ge", "Ge", "Ge", "Ge", "Ge", "Ge", "Ge", "Ge", "Ge", "Ge", "Ge", "Ge", "Ge", "Ge", "Ge", "Ge", "Ge", "Ge", "Ge", "Ge", "Ge", "Ge", "Ge", "Ge", "Ge", "Ge", "Ge", "Ge", "Ge", "Ge", "Ge", "Ge", "Ge", "Ge", "Ge", "Ge", "Ge", "Ge", "Ge", "Ge", "Ge", "Ge", "Ge", "Ge", "Ge", "Ge", "Ge", "Ge", "Ge", "Ge", "Ge", "Ge", "Ge", "Ge", "Ge", "Ge", "Ge", "Ge", "Ge", "Ge", "Ge", "Ge", "Ge", "Ge", "Ge", "Pt", "Ge", "Ge", "Ge", "Ge", "Ge", "Ge", "Ge", "Pt", "Pt", "Ge", "Pt", "Pt", "Pt", "Ge", "Ge", "Ge", "Ge", "Ge", "Pt", "Pt", "Pt", "Pt", "Pt", "Pt", "Pt", "Pt", "Pt", "V", "V", "V", "V", "V", "V", "V", "V", "V", "Pt", "Pt", "Pt", "Pt", "Pt", "Pt", "Pt", "Pt", "Pt", "Pt", "Pt", "Pt", "Pt", "Pt", "Pt", "Pt", "Pt", "Pt", "V", "V", "V", "V", "V", "V", "V", "V", "V", "Pt", "Pt", "Pt", "Pt", "Pt", "Pt", "Pt", "Pt", "Pt", "Pt", "Pt", "Pt", "Pt", "Pt", "Pt", "Pt", "Pt", "Pt"], "cartesian_positions_angstrom": [[1.159, 10.17, -17.153], [3.887, 2.151, -17.12], [0.278, 0.936, -17.076], [2.086, 7.259, -17.011], [2.951, 4.875, -16.94], [5.664, 8.874, -16.918], [7.421, 3.41, -17.016], [4.794, 11.33, -16.922], [6.548, 6.181, -16.94], [7.256, 10.964, -15.723], [0.694, 5.482, -15.594], [8.014, 8.198, -15.562], [5.981, 1.4, -15.63], [4.354, 6.773, -15.488], [2.225, 0.037, -15.525], [1.818, 2.911, -15.496], [2.733, 9.163, -15.392], [4.99, 4.048, -15.455], [5.137, 9.764, -14.545], [7.583, 2.92, -14.467], [3.793, 1.799, -14.48], [6.775, 5.086, -13.626], [6.207, 7.555, -13.631], [1.495, 7.27, -13.721], [2.738, 5.04, -13.786], [1.823, 10.649, -13.556], [6.13, 11.846, -13.538], [0.305, 0.806, -13.465], [7.613, 9.788, -13.256], [3.778, 8.026, -12.987], [4.706, 4.056, -12.749], [3.806, 11.985, -12.805], [0.776, 4.519, -12.315], [7.908, 6.819, -11.687], [3.826, 6.208, -11.414], [4.247, 1.932, -11.408], [0.296, 2.149, -11.451], [3.929, 9.895, -11.388], [7.976, 9.238, -10.96], [6.056, 6.16, -10.135], [1.76, 6.157, -10.056], [6.266, 2.035, -10.013], [2.209, 2.022, -9.956], [5.913, 9.974, -9.871], [2.009, 9.945, -9.841], [6.084, 4.105, -8.662], [1.999, 4.101, -8.61], [6.093, 12.052, -8.571], [2.06, -0.006, -8.547], [5.889, 7.984, -8.451], [1.987, 7.98, -8.406], [4.047, 4.065, -7.207], [8.038, 4.02, -7.146], [4.069, 0.022, -7.131], [0.045, 0.002, -7.11], [7.955, 8.016, -7.084], [3.964, 7.993, -6.99], [4.018, 2.044, -5.724], [4.018, 5.979, -5.652], [4.016, 10.061, -5.675], [-0.001, 2.018, -5.697], [-0.004, 6.007, -5.681], [-0.001, 10.033, -5.683], [6.02, 10.033, -4.257], [6.02, 2.007, -4.257], [6.02, 6.02, -4.257], [2.007, 10.033, -4.257], [2.007, 2.007, -4.257], [2.007, 6.02, -4.257], [6.02, 12.04, -2.838], [6.02, 4.013, -2.838], [6.02, 8.027, -2.838], [2.007, 12.04, -2.838], [2.007, 4.013, -2.838], [2.007, 8.027, -2.838], [0.0, 8.027, -1.419], [0.0, 0.0, -1.419], [0.0, 4.013, -1.419], [4.013, 8.027, -1.419], [4.013, 0.0, -1.419], [4.013, 4.013, -1.419], [0.0, 10.033, 0.0], [0.0, 2.007, 0.0], [0.0, 6.02, 0.0], [4.013, 10.033, 0.0], [4.013, 2.007, 0.0], [4.013, 6.02, 0.0], [2.007, 6.02, 1.419], [2.007, 10.033, 1.419], [2.007, 2.007, 1.419], [6.02, 6.02, 1.419], [6.02, 10.033, 1.419], [6.02, 2.007, 1.419], [2.007, 8.027, 2.838], [2.007, 12.04, 2.838], [2.007, 4.013, 2.838], [6.02, 8.027, 2.838], [6.02, 12.04, 2.838], [6.02, 4.013, 2.838], [4.013, 4.013, 4.257], [4.013, 8.027, 4.257], [4.013, 0.0, 4.257], [8.027, 4.013, 4.257], [8.027, 8.027, 4.257], [8.027, 0.0, 4.257], [4.029, 6.031, 5.75], [3.87, 10.039, 5.653], [4.169, 2.016, 5.65], [7.916, 6.031, 5.732], [7.94, 10.019, 5.701], [8.155, 2.003, 5.6], [2.142, 2.005, 6.966], [5.85, 10.042, 7.053], [1.947, 5.949, 7.077], [6.228, 2.031, 7.054], [1.891, 9.94, 7.158], [6.783, 5.973, 7.971], [4.36, 6.124, 8.219], [6.071, 12.062, 8.388], [2.009, 12.068, 8.439], [2.218, 3.918, 8.494], [1.778, 7.908, 8.618], [5.398, 8.303, 8.736], [6.783, 3.666, 8.835], [4.036, 0.862, 9.654], [4.402, 3.582, 9.688], [7.593, 7.641, 9.748], [0.46, 0.854, 10.171], [0.725, 3.382, 10.341], [3.53, 8.126, 10.337], [6.334, 11.945, 10.84], [4.364, 5.776, 10.866], [0.294, 5.72, 10.98], [2.774, 10.392, 11.025], [7.122, 9.613, 11.069], [5.42, 2.272, 11.426], [3.796, 0.422, 12.205], [5.972, 7.184, 12.205], [1.086, 8.372, 12.162], [0.763, 11.292, 12.224], [6.552, 4.471, 12.248], [2.969, 3.124, 12.259], [2.339, 5.864, 12.287], [4.926, 9.784, 12.278], [7.742, 1.878, 12.415], [3.593, 7.872, 13.596], [6.265, 11.829, 13.642], [0.897, 3.877, 13.704], [0.022, 6.386, 13.738], [4.478, 5.287, 13.721], [1.828, 1.284, 13.793], [7.162, 9.311, 13.772], [2.701, 10.4, 13.783], [5.399, 2.414, 13.876], [2.25, 5.854, 14.962], [6.687, 4.485, 14.987], [3.183, 3.216, 14.964], [1.353, 8.487, 14.898], [5.832, 7.208, 14.919], [0.483, 11.216, 14.954], [4.942, 9.864, 14.973], [7.603, 1.824, 15.057], [4.024, 0.455, 14.94], [0.012, 6.507, 16.42], [4.493, 5.218, 16.433], [0.932, 3.853, 16.44], [7.186, 9.194, 16.433], [3.592, 7.866, 16.412], [6.258, 11.858, 16.463], [2.678, 10.513, 16.453], [5.34, 2.483, 16.501], [1.845, 1.181, 16.462], [5.828, 7.245, 17.754], [2.256, 5.868, 17.774], [6.716, 4.451, 17.768], [4.936, 9.901, 17.777], [1.367, 8.456, 17.768], [4.037, 0.437, 17.811], [0.478, 11.249, 17.783], [3.145, 3.23, 17.802], [7.61, 1.847, 17.805], [-0.02, 6.491, 19.101], [4.531, 5.181, 19.11], [0.885, 3.849, 19.119], [7.167, 9.222, 19.105], [3.631, 7.872, 19.103], [6.301, 11.901, 19.145], [2.677, 10.512, 19.129], [5.388, 2.5, 19.17], [1.796, 1.171, 19.144], [5.861, 7.189, 20.634], [2.237, 5.864, 20.499], [6.72, 4.499, 20.716], [4.955, 9.88, 20.593], [1.344, 8.503, 20.537], [4.018, 0.464, 20.576], [0.484, 11.239, 20.665], [3.133, 3.17, 20.59], [7.634, 1.884, 20.658]]}}, {"contact_face": "(001)", "contact_strains_percent": [4.3, -0.3], "area_angstrom2": 64.4, "formula": "Ge65Pt48V18", "electron_barrier_eV": 0.77, "hole_barrier_eV": -0.12, "interface_energy_J_per_m2": 0.51, "k_mesh": [6, 2, 1], "largest_force_eV_per_angstrom": 0.099, "relaxation_settled": true, "thickest_mixed_layer_angstrom": 2.9, "contact_atoms": 66, "contact_atoms_over_3.6_angstrom_from_the_semiconductors": 34, "structure_from_the_learned_potential": {"lattice_angstrom": [[4.013, 4.013, 0.0], [-8.027, 8.027, 0.0], [0.765, -1.079, 37.944]], "species": ["V", "V", "V", "V", "V", "V", "Pt", "Pt", "Pt", "Pt", "Pt", "Pt", "Ge", "Pt", "Ge", "Pt", "Ge", "Ge", "Ge", "Pt", "Ge", "Ge", "Pt", "Pt", "Pt", "Pt", "Ge", "Ge", "Ge", "Ge", "Ge", "Ge", "Ge", "Ge", "Ge", "Ge", "Ge", "Ge", "Ge", "Ge", "Ge", "Ge", "Ge", "Ge", "Ge", "Ge", "Ge", "Ge", "Ge", "Ge", "Ge", "Ge", "Ge", "Ge", "Ge", "Ge", "Ge", "Ge", "Ge", "Ge", "Ge", "Ge", "Ge", "Ge", "Ge", "Ge", "Ge", "Ge", "Ge", "Ge", "Ge", "Ge", "Ge", "Ge", "Ge", "Ge", "Ge", "Ge", "Ge", "Pt", "Pt", "Pt", "Pt", "Ge", "Ge", "Ge", "Pt", "Ge", "Ge", "Pt", "Pt", "Pt", "Pt", "Pt", "Pt", "V", "V", "V", "V", "V", "V", "Pt", "Pt", "Pt", "Pt", "Pt", "Pt", "Pt", "Pt", "Pt", "Pt", "Pt", "Pt", "V", "V", "V", "V", "V", "V", "Pt", "Pt", "Pt", "Pt", "Pt", "Pt", "Pt", "Pt", "Pt", "Pt", "Pt", "Pt"], "cartesian_positions_angstrom": [[1.217, 5.785, -15.589], [-0.923, 3.669, -15.593], [-4.117, 10.986, -15.566], [-6.075, 9.123, -15.5], [-1.458, 8.417, -15.381], [-3.47, 6.395, -15.366], [-3.86, 8.883, -14.035], [-0.997, 5.891, -14.093], [-3.003, 3.904, -13.987], [-5.932, 6.99, -13.942], [1.009, 3.719, -13.943], [-0.108, 0.81, -13.828], [-5.175, 10.636, -12.861], [-1.383, 8.469, -12.7], [1.858, 5.864, -12.806], [-3.356, 6.452, -12.641], [-1.42, 4.534, -12.067], [-6.877, 8.066, -11.717], [-3.67, 8.591, -11.545], [0.028, 2.483, -11.542], [-0.32, 7.21, -10.838], [-4.475, 5.718, -10.587], [0.71, 5.04, -10.738], [-5.517, 9.855, -10.42], [-2.166, 5.849, -9.979], [-2.679, 10.172, -9.934], [-1.378, 2.056, -9.633], [2.027, 3.702, -8.776], [-5.989, 8.152, -8.608], [-2.142, 8.003, -8.57], [-1.95, 4.08, -8.348], [-0.008, 0.049, -7.222], [-0.072, 8.014, -7.112], [0.141, 4.012, -7.095], [-4.073, 8.022, -7.066], [-0.004, 2.0, -5.688], [0.017, 6.024, -5.68], [-4.025, 6.004, -5.679], [-4.013, 10.076, -5.715], [-2.007, 10.033, -4.257], [2.007, 2.007, -4.257], [2.007, 6.02, -4.257], [-2.007, 6.02, -4.257], [-6.02, 8.027, -2.838], [2.007, 4.013, -2.838], [-2.007, 4.013, -2.838], [-2.007, 8.027, -2.838], [0.0, 8.027, -1.419], [-4.013, 8.027, -1.419], [4.013, 4.013, -1.419], [0.0, 4.013, -1.419], [-4.013, 6.02, 0.0], [-4.013, 10.033, 0.0], [0.0, 2.007, 0.0], [0.0, 6.02, 0.0], [2.007, 6.02, 1.419], [-2.007, 6.02, 1.419], [-2.007, 10.033, 1.419], [2.007, 2.007, 1.419], [-2.007, 4.013, 2.838], [-2.007, 8.027, 2.838], [-6.02, 8.027, 2.838], [2.007, 4.013, 2.838], [4.013, 4.013, 4.257], [0.0, 4.013, 4.257], [0.0, 8.027, 4.257], [-4.013, 8.027, 4.257], [-0.035, 2.012, 5.682], [-0.043, 6.014, 5.72], [-3.963, 6.02, 5.696], [-3.993, 10.029, 5.674], [-6.025, 10.002, 7.044], [-1.965, 9.952, 7.067], [-2.039, 2.031, 7.126], [-2.023, 6.039, 7.221], [-5.973, 7.968, 8.422], [2.14, 3.981, 8.461], [-2.089, 3.983, 8.663], [-1.994, 8.099, 8.686], [0.045, 3.386, 9.799], [-4.126, 8.675, 9.966], [-3.91, 11.857, 9.961], [-4.026, 4.1, 10.207], [-0.047, 5.722, 10.603], [-6.36, 9.656, 10.71], [-3.89, 6.431, 10.826], [1.902, 4.443, 11.526], [-3.08, 10.19, 11.683], [-0.899, 2.493, 11.926], [-3.0, 3.445, 12.75], [-5.018, 5.494, 12.854], [-3.161, 7.654, 12.856], [0.354, 0.402, 12.841], [-0.546, 5.0, 12.886], [-5.466, 10.143, 12.949], [1.938, 4.585, 14.215], [-5.434, 7.888, 14.335], [0.106, 2.702, 14.356], [-2.723, 5.392, 14.359], [-3.275, 10.065, 14.402], [-0.879, 7.231, 14.397], [-2.355, 2.925, 15.441], [-7.744, 8.362, 15.566], [-5.048, 5.615, 15.616], [-0.357, 4.949, 15.576], [-5.695, 10.354, 15.613], [-3.107, 7.701, 15.614], [1.968, 4.659, 17.074], [-3.382, 10.027, 17.089], [-0.684, 7.291, 17.035], [-0.046, 2.639, 17.071], [-5.419, 8.0, 17.078], [-2.694, 5.288, 17.028], [-5.725, 10.336, 18.412], [-3.052, 7.65, 18.383], [-0.368, 4.976, 18.4], [-7.732, 8.326, 18.418], [-5.047, 5.646, 18.405], [-2.383, 2.973, 18.363], [1.974, 4.659, 19.751], [-3.366, 9.975, 19.758], [-0.716, 7.339, 19.695], [-0.053, 2.635, 19.752], [-5.372, 7.978, 19.768], [-2.719, 5.314, 19.689], [-5.732, 10.343, 21.267], [-2.991, 7.588, 21.22], [-0.401, 5.014, 21.187], [-7.701, 8.296, 21.302], [-5.015, 5.628, 21.269], [-2.454, 3.036, 21.228]]}, "structure_relaxed_in_r2scan": {"lattice_angstrom": [[4.013, 4.013, 0.0], [-8.027, 8.027, 0.0], [0.762, -1.092, 37.903]], "species": ["V", "V", "V", "V", "V", "V", "Pt", "Pt", "Pt", "Pt", "Pt", "Pt", "Ge", "Pt", "Ge", "Pt", "Ge", "Ge", "Ge", "Pt", "Ge", "Ge", "Pt", "Pt", "Pt", "Pt", "Ge", "Ge", "Ge", "Ge", "Ge", "Ge", "Ge", "Ge", "Ge", "Ge", "Ge", "Ge", "Ge", "Ge", "Ge", "Ge", "Ge", "Ge", "Ge", "Ge", "Ge", "Ge", "Ge", "Ge", "Ge", "Ge", "Ge", "Ge", "Ge", "Ge", "Ge", "Ge", "Ge", "Ge", "Ge", "Ge", "Ge", "Ge", "Ge", "Ge", "Ge", "Ge", "Ge", "Ge", "Ge", "Ge", "Ge", "Ge", "Ge", "Ge", "Ge", "Ge", "Ge", "Pt", "Pt", "Pt", "Pt", "Ge", "Ge", "Ge", "Pt", "Ge", "Ge", "Pt", "Pt", "Pt", "Pt", "Pt", "Pt", "V", "V", "V", "V", "V", "V", "Pt", "Pt", "Pt", "Pt", "Pt", "Pt", "Pt", "Pt", "Pt", "Pt", "Pt", "Pt", "V", "V", "V", "V", "V", "V", "Pt", "Pt", "Pt", "Pt", "Pt", "Pt", "Pt", "Pt", "Pt", "Pt", "Pt", "Pt"], "cartesian_positions_angstrom": [[1.18, 5.776, -15.567], [-0.881, 3.709, -15.564], [-4.109, 11.016, -15.513], [-6.082, 9.104, -15.492], [-1.454, 8.418, -15.347], [-3.476, 6.41, -15.344], [-3.888, 8.888, -14.036], [-0.994, 5.906, -14.086], [-2.983, 3.889, -14.003], [-5.947, 7.018, -13.909], [1.073, 3.703, -13.953], [-0.092, 0.856, -13.803], [-5.131, 10.657, -12.768], [-1.399, 8.472, -12.729], [1.866, 5.873, -12.779], [-3.38, 6.456, -12.69], [-1.42, 4.515, -12.09], [-6.876, 8.064, -11.689], [-3.692, 8.573, -11.549], [0.071, 2.535, -11.525], [-0.351, 7.248, -10.867], [-4.5, 5.764, -10.613], [0.678, 5.098, -10.71], [-5.517, 9.819, -10.367], [-2.179, 5.834, -10.02], [-2.7, 10.157, -9.9], [-1.392, 2.089, -9.661], [2.049, 3.696, -8.782], [-5.988, 8.141, -8.586], [-2.133, 7.975, -8.579], [-1.978, 4.092, -8.337], [-0.01, 0.034, -7.185], [-0.093, 8.017, -7.099], [0.138, 4.017, -7.11], [-4.064, 8.011, -7.051], [-0.002, 2.016, -5.688], [0.019, 6.021, -5.68], [-4.028, 5.998, -5.663], [-4.01, 10.067, -5.703], [-2.007, 10.033, -4.257], [2.007, 2.007, -4.257], [2.007, 6.02, -4.257], [-2.007, 6.02, -4.257], [-6.02, 8.027, -2.838], [2.007, 4.013, -2.838], [-2.007, 4.013, -2.838], [-2.007, 8.027, -2.838], [0.0, 8.027, -1.419], [-4.013, 8.027, -1.419], [4.013, 4.013, -1.419], [0.0, 4.013, -1.419], [-4.013, 6.02, 0.0], [-4.013, 10.033, 0.0], [0.0, 2.007, 0.0], [0.0, 6.02, 0.0], [2.007, 6.02, 1.419], [-2.007, 6.02, 1.419], [-2.007, 10.033, 1.419], [2.007, 2.007, 1.419], [-2.007, 4.013, 2.838], [-2.007, 8.027, 2.838], [-6.02, 8.027, 2.838], [2.007, 4.013, 2.838], [4.013, 4.013, 4.257], [0.0, 4.013, 4.257], [0.0, 8.027, 4.257], [-4.013, 8.027, 4.257], [-0.028, 2.018, 5.676], [-0.044, 6.008, 5.705], [-3.967, 6.018, 5.683], [-3.986, 10.03, 5.661], [-6.014, 10.009, 7.033], [-1.969, 9.977, 7.064], [-2.043, 2.021, 7.116], [-2.019, 6.046, 7.2], [-5.98, 7.991, 8.442], [2.206, 3.979, 8.468], [-2.096, 3.984, 8.64], [-1.945, 8.091, 8.644], [0.056, 3.429, 9.764], [-4.043, 8.6, 9.938], [-3.886, 11.997, 10.014], [-4.017, 4.086, 10.203], [-0.104, 5.716, 10.597], [-6.244, 9.732, 10.665], [-3.885, 6.409, 10.882], [1.876, 4.464, 11.585], [-3.125, 10.207, 11.657], [-0.916, 2.541, 11.89], [-3.019, 3.482, 12.711], [-5.073, 5.508, 12.879], [-3.146, 7.648, 12.898], [0.302, 0.398, 12.873], [-0.568, 5.006, 12.874], [-5.525, 10.136, 12.954], [1.921, 4.532, 14.228], [-5.439, 7.895, 14.336], [0.11, 2.691, 14.333], [-2.719, 5.381, 14.369], [-3.303, 10.056, 14.405], [-0.89, 7.232, 14.391], [-2.353, 2.929, 15.432], [-7.732, 8.347, 15.579], [-5.06, 5.627, 15.613], [-0.36, 4.956, 15.548], [-5.707, 10.348, 15.624], [-3.084, 7.681, 15.622], [1.96, 4.668, 17.058], [-3.389, 10.014, 17.082], [-0.676, 7.284, 17.024], [-0.056, 2.651, 17.051], [-5.414, 7.988, 17.066], [-2.695, 5.27, 17.022], [-5.724, 10.329, 18.4], [-3.051, 7.645, 18.371], [-0.374, 4.981, 18.403], [-7.739, 8.328, 18.408], [-5.049, 5.642, 18.386], [-2.385, 2.973, 18.37], [1.974, 4.639, 19.739], [-3.362, 9.989, 19.761], [-0.724, 7.335, 19.694], [-0.038, 2.63, 19.744], [-5.384, 7.972, 19.755], [-2.726, 5.315, 19.689], [-5.701, 10.322, 21.235], [-3.016, 7.604, 21.2], [-0.404, 5.001, 21.153], [-7.716, 8.322, 21.29], [-5.022, 5.626, 21.249], [-2.434, 3.006, 21.194]]}}], "notes_on_the_results": {"notes": ["at hole barriers under 0.02 eV the Fermi level is inside r²SCAN's own valence band, whose holes may hold the barrier up", "in all of its cells the two crystals have mixed, so the interface isn't abrupt: the barrier there is that of the mixed layer found, and not of the contact's own crystal and face, and the interface energy includes the heat of that reaction, as far as this thin cell and short search let it go", "the search could add or remove atoms at the chemical potentials given, as if from a reservoir, and the interface energy includes what that gained; had the two crystals been their only source, with pure elements left over, the same cells would give 1.03 J/m², or less if those elements reacted in turn"]}, "run_times": ["structure search with the learned potential PET-MAD, 8 runs (92 to 199 atoms): 332 to 1,064 s each on 16 vCPUs (AMD EPYC, Intel Xeon).", "r²SCAN relaxation in our DFT code, 2 runs (131 atoms): 115 to 142 s each on 16 vCPUs (AMD EPYC).", "r²SCAN single point in our DFT code (131 atoms): 1,330 s on 16 vCPUs (Intel Xeon).", "r²SCAN relaxation in our DFT code (199 atoms): 382 s on 60 vCPUs (Intel Xeon).", "r²SCAN single point in our DFT code (199 atoms): 197 s on 60 vCPUs (Intel Xeon).", "r²SCAN single point in our DFT code (131 atoms): 210 s on 16 vCPUs (AMD EPYC)."]}